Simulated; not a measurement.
{"formula": "Ga2CrS4", "space_group": "P-1", "property": "infrared spectrum", "method": {"name": "r²SCAN+U+rVV10 (U = 1 eV on Cr), from the harmonic vibrations at Γ and the Born charges, with those charges from Berry phases, and with the electronic permittivity in PBEsol+U (U = 2.8 eV on Cr)", "program": "dft", "known_error": "In our tests of r²SCAN on 200 measured infrared and Raman lines of 41 crystals, half of the frequencies were within 1.6% and nine in ten within 7%, soft ones worst, but no intensity was compared with a measurement; none of those tests was on a magnet or was in r²SCAN+U+rVV10."}, "notes": ["By symmetry, the optical modes are 9Ag, seen in Raman spectra alone; and 9Au, seen in infrared spectra alone.", "Only a few kinds of bond are examined in naming a mode's motion, so it may also stretch others.", "The lines are at their harmonic, transverse frequencies. Stability away from Γ wasn't calculated. Intensities are areas, averaged over directions and for a mole of the formula as it's written. A relative one has the largest as 100, and is null where symmetry forbids the line. Only the main shares of the kinetic energy are given.", "The remaining notes are on the crystal's structure and ground state.", "The crystal's structure is within 0.1 Å of space group C2/m.", "r²SCAN+rVV10 can choose the wrong magnetic order, or give one to a crystal that really has none."], "caution": "Some of these results are doubtful; see the notes after them.", "structure": {"cell": {"a": 3.61, "b": 3.656, "c": 12.233, "alpha": 93.98, "beta": 90.06, "gamma": 119.01}, "sites": [["Ga", "2i", 0.3655, 0.73, 0.7122], ["Cr", "1a", 0, 0, 0], ["S", "2i", 0.3135, 0.6326, 0.3703], ["S", "2i", 0.3378, 0.6689, 0.8912]], "relaxed_in": "r²SCAN+rVV10", "starting_structure": "a calculated one from the Materials Project"}, "values": {"infrared_active_lines": 9, "strongest_line_cm-1": null}, "ground_state": {"method": "r²SCAN+rVV10", "program": "dft", "energy_above_hull_meV_per_atom": 62, "magnetic_order": "antiferromagnetic", "kind_of_order_is_decided_in_this_method": false}, "notes_on_the_results": {"notes": ["In r²SCAN+rVV10 the gap is under 0.3 eV, so the crystal was relaxed again in r²SCAN+U+rVV10, with a U of 1 eV on Cr. These results are for that crystal, and the structure that is given is the one from which it began. The new cell is 0.8% larger, and its gap on the k-mesh is 0.34 eV. HSE06 gave no electronic permittivity. The response to a field didn't converge with the k-points of our usual mesh, and no finer one was run. So PBEsol stood in for HSE06, with a U of 2.8 eV on Cr. In our tests PBEsol+U's value was 8 to 34% above HSE06's in seven magnets, and 81% in one with a narrow gap, so it doesn't compare well with another crystal's in HSE06. In PBEsol+U the least direct gap is only 0.29 eV, under our limit of 0.3 eV, below which the response to a field may not be converged. So the spectrum's numbers are only as calculated, and none but the number of lines counts as a value.", "The second strongest line, at 277 cm⁻¹, is 100% as strong as the strongest, so a small error could make them change places.", "The Born charges, as means over directions and each element's atoms, are 2.44 for Ga, 1.56 for Cr and −1.61 for S. A line's dipole needn't follow from the mean Born charges, since their principal values run from 1.92 to 2.74 for Ga, from 1.01 to 2.30 for Cr and from −2.66 to −0.63 for S.", "The remaining notes are on the crystal's structure and ground state.", "The crystal's relaxation began in space group P-3m1 with 7 atoms in the primitive cell, and didn't keep that symmetry.", "Learned potentials relaxed some other structures of this formula and put them higher, and DFT didn't calculate them, so one may still be lower.", "The magnetic order is undecided, since the states that were compared may fill their orbitals differently.", "Calculated moments can open a gap as narrow as this crystal's in one that is really a metal, as r²SCAN's do in TaSe₂, though a real gap may also be wider."]}, "run_times": {"this_property": ["r²SCAN+U+rVV10 single point, 3 runs (14 atoms, spin-polarised): from 7 s (36 k-points) to 27 s (192 k-points) on 16 vCPUs (AMD EPYC), summing to 45 s.", "r²SCAN+U+rVV10 single point, 2 runs (14 atoms, 24 k-points, spin-polarised, light settings): 11 to 13 s each on 4 vCPUs (AMD EPYC).", "r²SCAN+U+rVV10 search for the lowest filling of the orbitals, 2 runs (14 atoms, 8 k-points, spin-polarised, light settings): 14 to 17 s each on 4 vCPUs (AMD EPYC).", "r²SCAN+U+rVV10 relaxation, 2 runs (14 atoms, spin-polarised): 25 s (150 k-points, 2 steps) and 35 s (64 k-points, 9 steps) on 16 vCPUs (AMD EPYC).", "r²SCAN+U+rVV10 single point with band energies, 2 runs (14 atoms, 150 k-points, spin-polarised): 26 s (bands at 30 k-points) and 53 s (bands at 257 k-points) on 16 vCPUs (AMD EPYC).", "r²SCAN+U+rVV10 finite-difference Γ-point phonons with their ground state (14 atoms, 150 k-points, spin-polarised): 40 min on 16 vCPUs (AMD EPYC).", "r²SCAN+U+rVV10 single point with Berry-phase polarisation, 22 runs (14 atoms, 180 k-points, spin-polarised): 2.5 to 4.0 min each on 16 vCPUs (AMD EPYC), summing to 72 min.", "HSE06 single point (14 atoms, 30 k-points, spin-polarised): 7.4 min on 16 vCPUs (AMD EPYC).", "HSE06 DFPT permittivity and Born charges with their ground state (14 atoms, 30 k-points, spin-polarised): 32 min on 32 vCPUs (AMD EPYC).", "PBEsol+U single point, 4 runs (14 atoms, spin-polarised): from 9 s (24 k-points, light settings) to 14 s (36 k-points) on 4 vCPUs (AMD EPYC), summing to 47 s.", "PBEsol+U single point (14 atoms, 150 k-points, spin-polarised): 18 s on 16 vCPUs (AMD EPYC).", "PBEsol+U search for the lowest filling of the orbitals, 2 runs (14 atoms, 8 k-points, spin-polarised, light settings): 7 to 16 s each on 4 vCPUs (AMD EPYC).", "PBEsol+U single point with band energies, 4 runs (14 atoms, 150 k-points, spin-polarised): from 17 s (bands at 30 k-points) to 34 s (bands at 257 k-points) on 16 vCPUs (AMD EPYC), summing to 96 s.", "PBEsol+U DFPT permittivity and Born charges with their ground state (14 atoms, 150 k-points, 1,080-point k-mesh for the field's response in a reduced basis, spin-polarised): 6.3 min on 32 vCPUs (AMD EPYC).", "Together these used 54 vCPU-hours."]}}